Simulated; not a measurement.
{"film": "amorphous In–Ga oxide (In:Ga = 3:1)", "defect": "one added H", "method": "Plane-wave PAW DFT in VASP 6.6.1, with the potentials In_d, Ga_d_GW, Zn, O and H, at 450 eV, in a periodic amorphous cell of about 72 metal atoms, made self-consistent at the one k-point (¼, ¼, ¼). Each run begins with a rough one in PBEsol, which in a charged cell gives a BRMIX warning, as it starts from neutral atoms. Every run is a single point at a structure that r²SCAN relaxed in our DFT code, in a cell that a learned potential had quenched. A defect's structure is a minimum from a search about one site. It needn't be the lowest there, nor its charge the stable one. The cell has one defect for about 100 O, and a uniform background cancels any charge. Its O are matched to the perfect film's by the least movement, which also names any vacant site, and a distance from the defect is from the nearest of that site and its H. r²SCAN and LAK are meta-GGAs, and HSE06 is a screened hybrid. A shift is a core electron's binding energy, as XPS sees it, less its element's mean in the perfect cell. An initial-state shift has no hole, and is that of the depth of r²SCAN's 1s level, for the metals too. A shift with the hole comes from the cost in total energy of taking an electron from one atom's O 1s, In 3d, Ga 2p or Zn 2p shell and out of the cell, while the valence electrons relax, without spin, and the atoms and the other core electrons are held. That cost less the 1s level's depth is set against its mean over eight O, or two atoms of that metal, drawn at random from the perfect cell, and the difference is added to the initial-state shift. A defect's cell is aligned with the perfect one on the levels of the half of the atoms that lie furthest from the defect. The atoms described are any hydroxyl's O, the nearest metal to any H on metal and, where electrons are trapped, the nearby metal or pair of metals whose spheres gain most s electrons in r²SCAN. Beside an H, those must also match the metals that hold the electrons in our DFT code. If that leaves no O or no metal, the most changed one is added, which is that within 4 Å whose 1s level the defect moves most, up or down. In, Ga and Zn count as bonded to O within 2.65, 2.35 and 2.5 Å, and to H within 2.45, 2.2 and 2.25, and H to O within 1.3.", "film's_making": "The film is modelled by 8 cubic, periodic and stoichiometric cells of 180 atoms, with no surface and no hydrogen of their own. A learned potential cooled each from a melt, at 10 K/ps from 1,900 to 700 K, at no pressure. r²SCAN relaxed the cells to zero pressure, though a cube keeps a shear stress of about 1 GPa, and aged them: it put a vacancy (neutral, and +2) or a proton at each O, or a hydride beside each metal atom, relaxed, undid that and relaxed again, and kept any form that was over 0.04 eV lower with no O–O or metal–metal bond. A wider search can still find lower ones. A sputtered or ALD film isn't made so, and its structure may differ.", "known_errors": "An initial-state shift can have the wrong sign beside a defect: in our first 450 or so defects, r²SCAN's hole added 0.4 to 1.0 eV at a hydroxyl, and took 0.3 to 1.0 eV from a metal with trapped electrons, 0.2 ± 0.1 from a hydride's metal and 0.1 ± 0.2 from an O beside a vacancy. Beside a charged defect that was alone, with no free carriers, the shifts would be roughly 0.2 eV higher for each positive charge and lower for each negative one, which can be 100% of them, and that isn't added. The few drawn atoms leave the zero of the shifts with a hole unsure by about 0.04 eV, or 8% of a shift of 0.5 eV. In five defects' cells, a cutoff of 600 eV or four k-points moved r²SCAN's shifts by at most 0.01 eV, or 2% of their mean size. Between gases, such shifts were within about 5% of those of PySCF with all electrons, though each metal had only two or three gases. No larger cell was tried, and no second code has repeated a film.", "lab_check": "Against hydroxyls' measured O 1s shifts in eight crystalline hydroxides and oxyhydroxides, r²SCAN's were 14% (0.16 eV) off on average, mostly too small, which passes our bar of 25%. LAK's and HSE06's were 12% off. In amorphous InGaZnO₄, ZnGa₂O₄ and ZnAl₂O₄, seven separations of O 1s from a metal's line, less the same in that metal's own oxide, were 92% (0.23 eV) off in r²SCAN, which misses that bar, though the sources themselves scatter by 0.1 to 0.3 eV. The shifts of metal–metal bonds in GaSe and InSe had the right sign and were 33% too small, but are too few for a test. No shift at a vacancy or a hydride was checked.", "series": "XPS shifts: added H atoms in amorphous In–Ga oxide (In:Ga = 3:1)", "cell": {"name": "cell 2, site 76", "atoms_with_no_defect": "In54 Ga18 O108", "side_Å": 13.36, "film's_density_g/cm³": 6.51}, "charge": "+1", "hydrogen_is": "a hydroxyl", "atoms_within_4_Å_of_the_defect_or_described_below,_by_their_numbers_in_this_cell,_xyz_in_Å": "H 180: 0.00 0.00 0.00; O 106: 0.29 -0.91 -0.36; O 171: -0.48 1.24 0.70; Ga 64: -0.30 -2.25 0.87; In 26: -1.24 -1.14 -1.83; Ga 55: -1.94 0.44 1.50; O 76: 0.32 -1.00 2.27; In 5: 1.47 0.73 1.91; O 172: 0.25 0.43 -2.53; O 163: -2.02 -1.35 0.97; In 35: 2.13 -0.29 -1.51; O 118: 2.81 -0.17 0.46; O 79: -0.91 -3.15 -0.85; In 24: -0.66 3.36 0.53; O 161: -2.85 0.08 -1.99; O 137: 1.40 2.85 1.44; O 108: 2.52 1.81 -1.73; O 120: -3.33 1.42 0.70; In 31: 0.72 2.44 -2.80; O 105: 2.21 -2.32 -2.02", "about_this_form": ["This form is a minimum in r²SCAN, but not in HSE06. Relaxing it in HSE06 in our DFT code led to another structure, with a move of 0.6 Å. All values here, HSE06's included, are at r²SCAN's structure."], "atoms": [{"line": "O 1s of atom 106", "is": "a hydroxyl's O", "neighbours_(and_how_many_O_each_metal_has)": "Ga at 1.92 Å (5 O), In at 2.14 Å (6 O), In at 2.25 Å (6 O); H at 1.021 Å", "from_the_defect_Å": 1.02, "in_the_perfect_film": "Ga at 1.82 Å (5 O), In at 2.06 Å (7 O), In at 2.10 Å (6 O)", "moved_from_there_Å": 0.23, "initial-state_shift_in_r²SCAN_eV": 0.67, "of_which_the_change_from_the_perfect_film_eV": 1.66, "shift_with_the_hole_eV": {"r²SCAN": 1.33, "LAK": 1.39, "HSE06": 1.34}}, {"line": "Ga 2p of atom 64", "is": "the most changed metal within 4 Å", "neighbours": "O at 1.86, 1.92, 1.94, 1.98 and 2.04 Å; nearest metal In at 3.07 Å", "from_the_defect_Å": 2.44, "in_the_perfect_film": "O at 1.82, 1.87, 1.99, 2.00 and 2.06 Å; nearest metal In at 2.92 Å", "moved_from_there_Å": 0.1, "initial-state_shift_in_r²SCAN_eV": 0.42, "of_which_the_change_from_the_perfect_film_eV": 0.45, "shift_with_the_hole_eV": {"r²SCAN": 0.4, "LAK": 0.46, "HSE06": 0.44}}], "other_atoms_within_4_Å": {"columns": "the atom (and its neighbours), its distance from the defect in Å, its initial-state shift in r²SCAN, and the change in that from the perfect film, in eV", "rows": ["O 171 (In2Ga) 1.50 0.11 0.35", "In 26 (6 O, was 7 O) 2.49 0.05 0.29", "Ga 55 (4 O) 2.49 -0.07 0.14", "O 76 (InGa2) 2.50 0.05 0.04", "In 5 (6 O) 2.52 0.25 0.06", "O 172 (In4) 2.58 -0.08 0.18", "O 163 (InGa2, was In2Ga2) 2.62 0.50 0.03", "In 35 (6 O) 2.63 0.11 0.35", "O 118 (In3) 2.85 -0.29 0.12", "O 79 (In2Ga2) 3.39 0.14 0.38", "In 24 (6 O) 3.47 0.37 0.14", "O 161 (In2Ga) 3.48 -0.02 0.11", "O 137 (In4) 3.49 0.05 0.07", "O 108 (In4) 3.55 0.29 0.10", "O 120 (In3Ga) 3.69 -0.26 0.04", "In 31 (5 O) 3.78 0.17 0.09", "O 105 (In2Ga) 3.79 -0.04 0.20"]}, "initial-state_shifts_in_r²SCAN_of_the_cell's_107_O_other_than_a_hydroxyl's": {"mean_change_from_the_perfect_film_of_the_11_within_4_Å_eV": 0.15, "greatest_eV": {"here": 0.83, "at_the_same_sites_in_the_perfect_film": 0.83}, "number_over_+0.8_eV": {"here": 1, "at_the_same_sites_in_the_perfect_film": 1}}, "rough_addition_to_the_shifts_beside_the_defect_if_it_were_alone,_with_no_background_or_free_carriers,_as_a_point_charge_in_the_film's_calculated_static_permittivity_eV": 0.17, "mean_seconds_for_one_hole_on_16_vCPUs,_with_the_last_two_starting_from_r²SCAN's_orbitals": {"the start in PBEsol": 290, "r²SCAN": 472, "LAK": 559, "HSE06": 2184}, "run_times": ["r²SCAN ground state, with core levels and field gradients, in VASP, 2 runs (180 to 181 atoms): 739 to 802 s each on 16 vCPUs (AMD EPYC).", "single points with a core hole in r²SCAN, then LAK, then HSE06, in VASP, 2 runs (181 atoms): 3,391 to 3,625 s each on 16 vCPUs (AMD EPYC, Intel Xeon).", "LAK ground state, with core levels and field gradients, in VASP (181 atoms): 1,111 s on 16 vCPUs (AMD EPYC).", "HSE06 ground state, with core levels and field gradients, in VASP (181 atoms): 2,821 s on 16 vCPUs (Intel Xeon)."]}